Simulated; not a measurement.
{"formula": "Mo2Se3S", "space_group": "P3m1", "property": "electric field gradients and quadrupole couplings", "method": {"name": "r²SCAN+rVV10", "program": "dft", "known_error": "In our tests on 74 crystals, 83 quadrupole couplings of various elements lay typically 10% from the measured ones, and within 25% four times in five, though small ones can be far off."}, "notes": ["The gradients are for atoms at rest. Vzz is the tensor's principal value of largest size. A coupling is the size of eQVzz/h, for the isotope's tabulated quadrupole moment Q (Stone, IAEA, INDC(NDS)-0833, 2021). A site's number counts its element's sites in the structure's order."], "caution": "The crystal's structure or ground state is in some doubt; see the notes after the results.", "structure": {"cell": {"a": 3.271, "c": 12.923}, "sites": [["Mo", "1a", 0, 0, 0], ["Mo", "1b", "1/3", "2/3", 0.4902], ["Se", "1a", 0, 0, 0.361], ["Se", "1a", 0, 0, 0.6193], ["Se", "1b", "1/3", "2/3", 0.8699], ["S", "1b", "1/3", "2/3", 0.117]], "relaxed_in": "r²SCAN+rVV10", "starting_structure": "a calculated one from the Open Quantum Materials Database"}, "values": {"sites": {"Mo1": {"Vzz_1e21_V_per_m2": -7.64, "asymmetry": 0.0, "isotope": "95Mo", "quadrupole_coupling_size_MHz": 4.06, "highest_NQR_line_MHz": 1.22}, "Mo2": {"Vzz_1e21_V_per_m2": -6.6, "asymmetry": 0.0, "isotope": "95Mo", "quadrupole_coupling_size_MHz": 3.51, "highest_NQR_line_MHz": 1.05}, "Se1": {"Vzz_1e21_V_per_m2": -10.4, "asymmetry": 0.0}, "Se2": {"Vzz_1e21_V_per_m2": -9.97, "asymmetry": 0.0}, "Se3": {"Vzz_1e21_V_per_m2": -11.1, "asymmetry": 0.0}, "S": {"Vzz_1e21_V_per_m2": -5.5, "asymmetry": 0.0, "Vzz_axis": "along c", "isotope": "33S", "quadrupole_coupling_size_MHz": 9.23, "highest_NQR_line_MHz": 4.61}}}, "ground_state": {"method": "r²SCAN+rVV10", "program": "dft", "energy_above_hull_meV_per_atom": 7, "magnetic_order": "none"}, "notes_on_the_results": {"notes": ["By Löwdin's projections, S's p orbital along the axis of Vzz holds 1.56 electrons, and the two across it 1.40 each on average. These counts move charge from anions to cations, so they compare only between sites with like neighbours, and to about 0.03 electron. In our tests an imbalance of under 0.2 electron followed the gradient poorly.", "The remaining notes are on the crystal's structure and ground state.", "At its size, the gap in r²SCAN+rVV10 is typically 20 to 40% too narrow, by our tests, and can be under half the real one."]}, "run_times": {"this_property": ["r²SCAN+rVV10 single point with electric field gradients (6 atoms, 432 k-points): 13 s on 4 vCPUs (AMD EPYC).", "r²SCAN+rVV10 single point (6 atoms, 432 k-points): 15 s on 4 vCPUs (AMD EPYC).", "Together these used 1.9 vCPU-minutes."]}}